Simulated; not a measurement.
{"series": "one dangling bond's passivants (at H174, a dangling bond on N, backed by two Al and one Ga) in a stack of SiO₂ on the polar faces of Al₀.₂₅Ga₀.₇₅N, by the passivant", "what_changes": "the passivant", "about": "These values are gathered from the members' own records, and the series may have further members that aren't given here. A pair of members is compared in the methods that have both. The methods disagree on it if two put it in opposite orders, each by more than any stated margin, and it's otherwise too close to tell if one is within that margin. Signs are counted likewise. A percentage is null where the mean size is within the margin. Agreement between methods doesn't show that they're right.", "quantities": [{"quantity": "the binding energy against the free atoms or radicals, in eV, with the Fermi level at mid-gap in Al₀.₂₅Ga₀.₇₅N", "methods_and_checks": ["Plane-wave PAW DFT, with waves that fade out about a cutoff of 510 eV and end at 561, the one k-point (¼, ¼, ¼) and 0.01 eV of Gaussian smearing. The meta-GGA r²SCAN and the screened hybrid HSE06 each relaxed all the atoms, at a fixed lattice. The learned potential PET-MAD proposed the forms. Each defect is in its lowest held charge, and a group such as OH is whole unless a note says otherwise. A layer's band edges are calculated apart, in the same functional on a k-mesh, and lined up by the potential at its inner atoms. They are the bulk material's, and lack a thin layer's confinement, though a monolayer's are those of the lone sheet. A crystal's have r²SCAN's shift from spin–orbit coupling, which nothing else has, and a glass's lie in the tails of its bands. Against 10 measured activation energies of H₂'s reaction with dangling bonds and of the H's loss, with zero-point terms, HSE06 was 0.35 eV off on average (16% of their size). That missed our marks, but beat predicting no change between like cases. The others' mean misses were: HISS 0.36 eV (17%), r²SCAN 0.39 eV (18%). At the Si and Ge of a channel, its barriers counted from H₂ in the gas were on average 0.33 eV too low (21%), and its energies to free an H atom 0.48 eV too high (18%). Some of the measured barriers count from H₂ dissolved in the oxide, which could move that first error by 0.1 eV (6%) either way. Those are all in Si, SiGe, SiC or SiO₂, and no other material's, passivant's or step's energy was checked. r²SCAN's anharmonic X–H stretches were on average 2.6% from 12 measured ones, some of them on free surfaces. That failed our check, as it did no better between like cases than predicting no change. Against 10 measured levels of dangling bonds at Si and SiC under SiO₂, HSE06 was 0.58 eV off on average (28% of the gap). That failed our check, as it did no better between like cases than predicting no change. On Si its +1/0 levels were on average 0.31 eV too low (28%), and its 0/−1 levels 0.13 eV too high (12%). On SiC those of a C adatom over a second-layer C, which may not be the measured centre, were 2.01 eV too high (62%). On the hollow site, which was tried afterwards, its +1/0 level was 0.43 eV too low (13%), and its 0/−1 level 0.92 eV too high (28%). Against 46 measured levels of main-group defects in bulk crystals, placed in the middle of such stacks' channels, HSE06 gave a value for 43, and was 0.13 eV off on average (7% of the gap). That missed our marks, but beat predicting no change between like cases. Against 24 measured levels of transition metals placed likewise, HSE06 was 0.18 eV off on average (13% of the gap). That passed our check. Against 9 measured levels in insulators, which are less surely assigned, HSE06 gave a value for 7, and was 0.54 eV off on average (8% of the insulator's calculated gap), mostly too low. That missed our marks, but beat predicting no change between like cases. Against 36 measured valence offsets at insulators, HSE06 was 0.73 eV off on average (36% of their size), mostly too low. That missed our marks, but beat predicting no change between like cases. HSE06's isotropic hyperfine couplings were a median of 22% from 9 measured ones. That missed our marks, but beat predicting no change between like cases. For SiO₂ on the polar faces of Al₀.₂₅Ga₀.₇₅N, the HSE06 barrier for holes from Al₀.₂₅Ga₀.₇₅N into amorphous SiO₂, at its (0001) face, is 2.27 eV (70%) under one laboratory's measurement."], "members": [{"member": "F", "note": "At mid-gap HSE06 has the charge −1 when bare, and 0 with the passivant. The stack was built round an H atom at this site, so a larger passivant may have less room than one that was there as the insulator grew. In HSE06's charge −1 the passivant has left the defect's own atoms, and bonds to Ga29 and Si192. In HSE06's charge −2 the passivant has left the defect's own atoms, and bonds to Ga29 and Si192. With the passivant: In HSE06's charge −1 and −2 every held start rebonded, so that the defect left the site at which it was made, or spread into the glass. A level to a charge that stayed includes that rearrangement, which needn't be undone when the carrier returns.", "HSE06": 1.79, "HISS": 1.92, "r²SCAN": 2.13}, {"member": "H", "note": "At mid-gap HSE06 has the charge −1 when bare, and 0 with the passivant.", "HSE06": 4.75, "HISS": 4.79, "r²SCAN": 4.59}], "agreement": {"margin": 0.05, "all methods": {"on_each_member's_sign": {"agree": 2, "disagree": 0}, "on_each_pair's_order": {"agree": 1, "disagree": 0}}, "HISS against HSE06": {"on_each_member's_sign": {"agree": 2, "disagree": 0}, "on_each_pair's_order": {"agree": 1, "disagree": 0}, "mean_difference": 0.085, "mean_absolute_difference_as_percent_of_the_mean_size": 2.6, "mean_absolute_difference_in_changes_between_members_as_percent_of_their_mean_size": 3.0}, "r²SCAN against HSE06": {"on_each_member's_sign": {"agree": 2, "disagree": 0}, "on_each_pair's_order": {"agree": 1, "disagree": 0}, "mean_difference": 0.09, "mean_absolute_difference_as_percent_of_the_mean_size": 7.6, "mean_absolute_difference_in_changes_between_members_as_percent_of_their_mean_size": 16.9}}}, {"quantity": "the energy that passivation takes up, in eV, with atoms exchanged with their elements and the Fermi level at mid-gap in Al₀.₂₅Ga₀.₇₅N", "methods_and_checks": ["Plane-wave PAW DFT, with waves that fade out about a cutoff of 510 eV and end at 561, the one k-point (¼, ¼, ¼) and 0.01 eV of Gaussian smearing. The meta-GGA r²SCAN and the screened hybrid HSE06 each relaxed all the atoms, at a fixed lattice. The learned potential PET-MAD proposed the forms. Each defect is in its lowest held charge, and a group such as OH is whole unless a note says otherwise. A layer's band edges are calculated apart, in the same functional on a k-mesh, and lined up by the potential at its inner atoms. They are the bulk material's, and lack a thin layer's confinement, though a monolayer's are those of the lone sheet. A crystal's have r²SCAN's shift from spin–orbit coupling, which nothing else has, and a glass's lie in the tails of its bands. Against 10 measured activation energies of H₂'s reaction with dangling bonds and of the H's loss, with zero-point terms, HSE06 was 0.35 eV off on average (16% of their size). That missed our marks, but beat predicting no change between like cases. The others' mean misses were: HISS 0.36 eV (17%), r²SCAN 0.39 eV (18%). At the Si and Ge of a channel, its barriers counted from H₂ in the gas were on average 0.33 eV too low (21%), and its energies to free an H atom 0.48 eV too high (18%). Some of the measured barriers count from H₂ dissolved in the oxide, which could move that first error by 0.1 eV (6%) either way. Those are all in Si, SiGe, SiC or SiO₂, and no other material's, passivant's or step's energy was checked. r²SCAN's anharmonic X–H stretches were on average 2.6% from 12 measured ones, some of them on free surfaces. That failed our check, as it did no better between like cases than predicting no change. Against 10 measured levels of dangling bonds at Si and SiC under SiO₂, HSE06 was 0.58 eV off on average (28% of the gap). That failed our check, as it did no better between like cases than predicting no change. On Si its +1/0 levels were on average 0.31 eV too low (28%), and its 0/−1 levels 0.13 eV too high (12%). On SiC those of a C adatom over a second-layer C, which may not be the measured centre, were 2.01 eV too high (62%). On the hollow site, which was tried afterwards, its +1/0 level was 0.43 eV too low (13%), and its 0/−1 level 0.92 eV too high (28%). Against 46 measured levels of main-group defects in bulk crystals, placed in the middle of such stacks' channels, HSE06 gave a value for 43, and was 0.13 eV off on average (7% of the gap). That missed our marks, but beat predicting no change between like cases. Against 24 measured levels of transition metals placed likewise, HSE06 was 0.18 eV off on average (13% of the gap). That passed our check. Against 9 measured levels in insulators, which are less surely assigned, HSE06 gave a value for 7, and was 0.54 eV off on average (8% of the insulator's calculated gap), mostly too low. That missed our marks, but beat predicting no change between like cases. Against 36 measured valence offsets at insulators, HSE06 was 0.73 eV off on average (36% of their size), mostly too low. That missed our marks, but beat predicting no change between like cases. HSE06's isotropic hyperfine couplings were a median of 22% from 9 measured ones. That missed our marks, but beat predicting no change between like cases. For SiO₂ on the polar faces of Al₀.₂₅Ga₀.₇₅N, the HSE06 barrier for holes from Al₀.₂₅Ga₀.₇₅N into amorphous SiO₂, at its (0001) face, is 2.27 eV (70%) under one laboratory's measurement."], "members": [{"member": "F", "note": "At mid-gap HSE06 has the charge −1 when bare, and 0 with the passivant. The stack was built round an H atom at this site, so a larger passivant may have less room than one that was there as the insulator grew. In HSE06's charge −1 the passivant has left the defect's own atoms, and bonds to Ga29 and Si192. In HSE06's charge −2 the passivant has left the defect's own atoms, and bonds to Ga29 and Si192. With the passivant: In HSE06's charge −1 and −2 every held start rebonded, so that the defect left the site at which it was made, or spread into the glass. A level to a charge that stayed includes that rearrangement, which needn't be undone when the carrier returns.", "HSE06": -1.01, "HISS": -1.27, "r²SCAN": -1.28}, {"member": "H", "note": "At mid-gap HSE06 has the charge −1 when bare, and 0 with the passivant.", "HSE06": -2.48, "HISS": -2.53, "r²SCAN": -2.25}, {"member": "O in place of the N", "note": "At mid-gap HSE06 has the charge −1 when bare, and 0 with the passivant.", "HSE06": -4.59, "HISS": -4.67, "r²SCAN": -4.42}, {"member": "S in place of the N", "note": "At mid-gap HSE06 has the charge −1 when bare, and 0 with the passivant. With the passivant: In HSE06's charge +2 every held start rebonded, so that the defect left the site at which it was made, or spread into the glass. A level to a charge that stayed includes that rearrangement, which needn't be undone when the carrier returns.", "HSE06": -1.1, "HISS": -1.17, "r²SCAN": -0.79}, {"member": "Se in place of the N", "note": "At mid-gap HSE06 has the charge −1 when bare, and 0 with the passivant. With the passivant: In HSE06's charge +2 every held start rebonded, so that the defect left the site at which it was made, or spread into the glass. A level to a charge that stayed includes that rearrangement, which needn't be undone when the carrier returns.", "HSE06": -0.25, "HISS": -0.3, "r²SCAN": 0.1}], "agreement": {"margin": 0.05, "all methods": {"on_each_member's_sign": {"agree": 4, "disagree": 1}, "on_each_pair's_order": {"agree": 9, "disagree": 1}}, "HISS against HSE06": {"on_each_member's_sign": {"agree": 5, "disagree": 0}, "on_each_pair's_order": {"agree": 9, "disagree": 1}, "mean_difference": -0.102, "mean_absolute_difference_as_percent_of_the_mean_size": 5.4, "mean_absolute_difference_in_changes_between_members_as_percent_of_their_mean_size": 4.4}, "r²SCAN against HSE06": {"on_each_member's_sign": {"agree": 4, "disagree": 1}, "on_each_pair's_order": {"agree": 9, "disagree": 1}, "mean_difference": 0.158, "mean_absolute_difference_as_percent_of_the_mean_size": 14.1, "mean_absolute_difference_in_changes_between_members_as_percent_of_their_mean_size": 13.6}}}, {"quantity": "the level +2/+1 with the passivant, in eV over the valence edge of Al₀.₂₅Ga₀.₇₅N", "methods_and_checks": ["Plane-wave PAW DFT, with waves that fade out about a cutoff of 510 eV and end at 561, the one k-point (¼, ¼, ¼) and 0.01 eV of Gaussian smearing. The meta-GGA r²SCAN and the screened hybrid HSE06 each relaxed all the atoms, at a fixed lattice. The learned potential PET-MAD proposed the forms. Each defect is in its lowest held charge, and a group such as OH is whole unless a note says otherwise. A layer's band edges are calculated apart, in the same functional on a k-mesh, and lined up by the potential at its inner atoms. They are the bulk material's, and lack a thin layer's confinement, though a monolayer's are those of the lone sheet. A crystal's have r²SCAN's shift from spin–orbit coupling, which nothing else has, and a glass's lie in the tails of its bands. Against 10 measured activation energies of H₂'s reaction with dangling bonds and of the H's loss, with zero-point terms, HSE06 was 0.35 eV off on average (16% of their size). That missed our marks, but beat predicting no change between like cases. The others' mean misses were: HISS 0.36 eV (17%), r²SCAN 0.39 eV (18%). At the Si and Ge of a channel, its barriers counted from H₂ in the gas were on average 0.33 eV too low (21%), and its energies to free an H atom 0.48 eV too high (18%). Some of the measured barriers count from H₂ dissolved in the oxide, which could move that first error by 0.1 eV (6%) either way. Those are all in Si, SiGe, SiC or SiO₂, and no other material's, passivant's or step's energy was checked. r²SCAN's anharmonic X–H stretches were on average 2.6% from 12 measured ones, some of them on free surfaces. That failed our check, as it did no better between like cases than predicting no change. Against 10 measured levels of dangling bonds at Si and SiC under SiO₂, HSE06 was 0.58 eV off on average (28% of the gap). That failed our check, as it did no better between like cases than predicting no change. On Si its +1/0 levels were on average 0.31 eV too low (28%), and its 0/−1 levels 0.13 eV too high (12%). On SiC those of a C adatom over a second-layer C, which may not be the measured centre, were 2.01 eV too high (62%). On the hollow site, which was tried afterwards, its +1/0 level was 0.43 eV too low (13%), and its 0/−1 level 0.92 eV too high (28%). Against 46 measured levels of main-group defects in bulk crystals, placed in the middle of such stacks' channels, HSE06 gave a value for 43, and was 0.13 eV off on average (7% of the gap). That missed our marks, but beat predicting no change between like cases. Against 24 measured levels of transition metals placed likewise, HSE06 was 0.18 eV off on average (13% of the gap). That passed our check. Against 9 measured levels in insulators, which are less surely assigned, HSE06 gave a value for 7, and was 0.54 eV off on average (8% of the insulator's calculated gap), mostly too low. That missed our marks, but beat predicting no change between like cases. Against 36 measured valence offsets at insulators, HSE06 was 0.73 eV off on average (36% of their size), mostly too low. That missed our marks, but beat predicting no change between like cases. HSE06's isotropic hyperfine couplings were a median of 22% from 9 measured ones. That missed our marks, but beat predicting no change between like cases. For SiO₂ on the polar faces of Al₀.₂₅Ga₀.₇₅N, the HSE06 barrier for holes from Al₀.₂₅Ga₀.₇₅N into amorphous SiO₂, at its (0001) face, is 2.27 eV (70%) under one laboratory's measurement."], "members": [{"member": "S in place of the N", "note": "With the passivant: In HSE06's charge +2 every held start rebonded, so that the defect left the site at which it was made, or spread into the glass. A level to a charge that stayed includes that rearrangement, which needn't be undone when the carrier returns.", "HSE06": 0.0, "HISS": 0.23, "TASK": -0.71}, {"member": "Se in place of the N", "note": "In HSE06 these two charges are never the lowest together. With the passivant: In HSE06's charge +2 every held start rebonded, so that the defect left the site at which it was made, or spread into the glass. A level to a charge that stayed includes that rearrangement, which needn't be undone when the carrier returns.", "HSE06": 0.59, "HISS": 0.83, "TASK": -0.29, "r²SCAN": -0.15}], "agreement": {"margin": 0.05, "HISS against HSE06": {"on_each_member's_sign": {"agree": 1, "disagree": 0, "too_close_to_tell": 1}, "on_each_pair's_order": {"agree": 1, "disagree": 0}, "mean_difference": 0.235, "mean_absolute_difference_as_percent_of_the_mean_size": 79.7, "mean_absolute_difference_in_changes_between_members_as_percent_of_their_mean_size": 1.7}, "TASK against HSE06": {"on_each_member's_sign": {"agree": 0, "disagree": 1, "too_close_to_tell": 1}, "on_each_pair's_order": {"agree": 1, "disagree": 0}, "mean_difference": -0.795, "mean_absolute_difference_as_percent_of_the_mean_size": 269.5, "mean_absolute_difference_in_changes_between_members_as_percent_of_their_mean_size": 28.8}}}, {"quantity": "the level +1/0 with the passivant, in eV over the valence edge of Al₀.₂₅Ga₀.₇₅N", "methods_and_checks": ["Plane-wave PAW DFT, with waves that fade out about a cutoff of 510 eV and end at 561, the one k-point (¼, ¼, ¼) and 0.01 eV of Gaussian smearing. The meta-GGA r²SCAN and the screened hybrid HSE06 each relaxed all the atoms, at a fixed lattice. The learned potential PET-MAD proposed the forms. Each defect is in its lowest held charge, and a group such as OH is whole unless a note says otherwise. A layer's band edges are calculated apart, in the same functional on a k-mesh, and lined up by the potential at its inner atoms. They are the bulk material's, and lack a thin layer's confinement, though a monolayer's are those of the lone sheet. A crystal's have r²SCAN's shift from spin–orbit coupling, which nothing else has, and a glass's lie in the tails of its bands. Against 10 measured activation energies of H₂'s reaction with dangling bonds and of the H's loss, with zero-point terms, HSE06 was 0.35 eV off on average (16% of their size). That missed our marks, but beat predicting no change between like cases. The others' mean misses were: HISS 0.36 eV (17%), r²SCAN 0.39 eV (18%). At the Si and Ge of a channel, its barriers counted from H₂ in the gas were on average 0.33 eV too low (21%), and its energies to free an H atom 0.48 eV too high (18%). Some of the measured barriers count from H₂ dissolved in the oxide, which could move that first error by 0.1 eV (6%) either way. Those are all in Si, SiGe, SiC or SiO₂, and no other material's, passivant's or step's energy was checked. r²SCAN's anharmonic X–H stretches were on average 2.6% from 12 measured ones, some of them on free surfaces. That failed our check, as it did no better between like cases than predicting no change. Against 10 measured levels of dangling bonds at Si and SiC under SiO₂, HSE06 was 0.58 eV off on average (28% of the gap). That failed our check, as it did no better between like cases than predicting no change. On Si its +1/0 levels were on average 0.31 eV too low (28%), and its 0/−1 levels 0.13 eV too high (12%). On SiC those of a C adatom over a second-layer C, which may not be the measured centre, were 2.01 eV too high (62%). On the hollow site, which was tried afterwards, its +1/0 level was 0.43 eV too low (13%), and its 0/−1 level 0.92 eV too high (28%). Against 46 measured levels of main-group defects in bulk crystals, placed in the middle of such stacks' channels, HSE06 gave a value for 43, and was 0.13 eV off on average (7% of the gap). That missed our marks, but beat predicting no change between like cases. Against 24 measured levels of transition metals placed likewise, HSE06 was 0.18 eV off on average (13% of the gap). That passed our check. Against 9 measured levels in insulators, which are less surely assigned, HSE06 gave a value for 7, and was 0.54 eV off on average (8% of the insulator's calculated gap), mostly too low. That missed our marks, but beat predicting no change between like cases. Against 36 measured valence offsets at insulators, HSE06 was 0.73 eV off on average (36% of their size), mostly too low. That missed our marks, but beat predicting no change between like cases. HSE06's isotropic hyperfine couplings were a median of 22% from 9 measured ones. That missed our marks, but beat predicting no change between like cases. For SiO₂ on the polar faces of Al₀.₂₅Ga₀.₇₅N, the HSE06 barrier for holes from Al₀.₂₅Ga₀.₇₅N into amorphous SiO₂, at its (0001) face, is 2.27 eV (70%) under one laboratory's measurement."], "members": [{"member": "S in place of the N", "note": "With the passivant: In HSE06's charge +2 every held start rebonded, so that the defect left the site at which it was made, or spread into the glass. A level to a charge that stayed includes that rearrangement, which needn't be undone when the carrier returns.", "HSE06": 0.1, "HISS": 0.24, "TASK": -0.3}, {"member": "Se in place of the N", "note": "In HSE06 these two charges are never the lowest together. With the passivant: In HSE06's charge +2 every held start rebonded, so that the defect left the site at which it was made, or spread into the glass. A level to a charge that stayed includes that rearrangement, which needn't be undone when the carrier returns.", "HSE06": 0.41, "HISS": 0.59, "TASK": -0.08, "r²SCAN": -0.02}], "agreement": {"margin": 0.05, "HISS against HSE06": {"on_each_member's_sign": {"agree": 2, "disagree": 0}, "on_each_pair's_order": {"agree": 1, "disagree": 0}, "mean_difference": 0.16, "mean_absolute_difference_as_percent_of_the_mean_size": 62.7, "mean_absolute_difference_in_changes_between_members_as_percent_of_their_mean_size": 12.9}, "TASK against HSE06": {"on_each_member's_sign": {"agree": 0, "disagree": 2}, "on_each_pair's_order": {"agree": 1, "disagree": 0}, "mean_difference": -0.445, "mean_absolute_difference_as_percent_of_the_mean_size": 174.5, "mean_absolute_difference_in_changes_between_members_as_percent_of_their_mean_size": 29.0}}}]}